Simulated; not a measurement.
{"material": "amorphous Ti₀.₉Al₀.₁O₁.₉₅ on 4H-SiC", "family": "amorphous insulators on GaN and silicon carbide", "design": {"channel": "4H-SiC", "host": "Ti", "guest": "Al", "share": 0.1, "nitrogen": 0}, "what": "one cell of amorphous Ti₀.₉Al₀.₁O₁.₉₅", "formula": "Al4Ti32O70", "method": "Quenched from the melt with the learned potential PET-MAD, which also gave the vibrations, and relaxed with its cell in r²SCAN (our DFT code). The gap with vibrations is from one snapshot, so its difference from the gap at rest is noisy. A gap is at Γ. It passes over one filled level for every 20 anions, and up to as many empty ones that are spread over fewer than ten atoms. The number of empty levels that are passed over is 1 in r²SCAN, 1 in HSE06, and in dielectric-dependent PBE0 1 at rest and 2 in the snapshot. So those four gaps may not all end on the same level. With 1 empty level passed over in each, and the same filled ones, the gaps would be 3.51, 4.71, 5.44 and 5.02 eV. Our DFT code is version 0.2.0, and VASP is version 6.6.1, in our patched build r10. PET-MAD gives forces in two ways, as the gradient of its energy and by a quicker direct prediction, which needn't agree with it. This cell was quenched with the gradient, and the glasses in the method's own check against measurements with the direct forces. The optical permittivity is from r²SCAN in VASP.", "check_against_measurements": {"summary": "Barriers for holes were compared with 18 photoemission values from three groups, mostly of simple oxides on GaN. A change of insulator within one group's values was 0.63 eV off, against 1.03 eV for predicting no change, but among the metal oxides alone it was hardly better than predicting no change. Barriers for electrons failed the same check (1.6 eV off, no better than no change), and oxynitrides, the interface's own dipole and the other properties are unchecked.", "properties": {"barrier for holes": {"bar": "missed, with an error in a change of 0.63 eV, where 0.5 was allowed and predicting no change gives 1.03", "least_change_taken_as_resolved": "0.65 eV"}}, "failed": {"barrier for electrons": "an error in a change of 1.63 eV, against a bar of 0.50 and 1.60 for predicting no change"}}, "known_limit": "Against 12 measured cases on GaN and SiC, ten of this method's conduction edges were within about 0.8 eV, as often high as low. MgO's was about 3 eV too low, and that of an oxide of Al and Ti 1.5 eV too high. So a change in the barrier for electrons between insulators was no better than predicting none.", "caveats": ["By our own rule, a cell is partly crystallised if its cations' strongest Bragg peak is over half a perfect crystal's. Glassy ones have 0.15 to 0.4 of it, and some lie between.", "The hybrid's gaps of these glasses can miss those of real films by about 2 eV either way. Silica's is 9.9 eV against a measured 8.9 (Afanas'ev and Stesmans, 2000), and MgO's barriers on GaN are 2.3 eV for holes and 0.1 for electrons, against a measured 1.2 and 2.8 (Supardan and colleagues, 2019)."], "quench_ps": 13.8, "partly_crystallised": false, "density_g_cm3": 2.967, "optical_permittivity_zz": 4.07, "gap_ev": {"r2scan": 3.511, "hse06": 4.714, "dielectric_dependent_pbe0": 5.442, "dielectric_dependent_pbe0_with_vibrations": 5.212}, "cations": {"Al": {"anions_around": 4.5, "median_bond_angstrom": 1.791}, "Ti": {"anions_around": 5.0, "median_bond_angstrom": 1.889}}, "largest_force_left_ev_angstrom": 0.048, "structure_from_learned_potential": {"lattice_angstrom": [[11.599, 0.0, 0.0], [0.0, 11.599, 0.0], [0.0, 0.0, 11.599]], "sites_fractional": [["O", 0.8195, 0.4213, 0.2497], ["Ti", 0.5362, 0.1127, 0.5345], ["O", 0.399, 0.5761, 0.0918], ["O", 0.0235, 0.7469, 0.9069], ["Ti", 0.5376, 0.2578, 0.1547], ["Ti", 0.3148, 0.2521, 0.3621], ["Ti", 0.5184, 0.7362, 0.7746], ["Ti", 0.9573, 0.2287, 0.9836], ["Ti", 0.8993, 0.1009, 0.2839], ["Ti", 0.8106, 0.4904, 0.0987], ["O", 0.1035, 0.5244, 0.9487], ["O", 0.7424, 0.9008, 0.547], ["O", 0.0467, 0.7689, 0.6397], ["O", 0.5317, 0.4256, 0.8549], ["O", 0.6818, 0.0165, 0.7793], ["O", 0.8294, 0.8497, 0.9991], ["O", 0.942, 0.5312, 0.7409], ["Ti", 0.0051, 0.8362, 0.7738], ["O", 0.8425, 0.6302, 0.1666], ["O", 0.4333, 0.9094, 0.0653], ["O", 0.9577, 0.3198, 0.8362], ["O", 0.0957, 0.9533, 0.8115], ["O", 0.4431, 0.771, 0.2303], ["Ti", 0.9013, 0.3893, 0.3771], ["O", 0.5225, 0.4478, 0.4617], ["O", 0.5288, 0.153, 0.8714], ["O", 0.0355, 0.9865, 0.277], ["O", 0.9965, 0.51, 0.4643], ["O", 0.1816, 0.0015, 0.0655], ["O", 0.0606, 0.3887, 0.3081], ["O", 0.8112, 0.0127, 0.3695], ["O", 0.4212, 0.2135, 0.4676], ["Ti", 0.8342, 0.4869, 0.6216], ["Ti", 0.4565, 0.0328, 0.8029], ["Ti", 0.7764, 0.0262, 0.6516], ["O", 0.2478, 0.5289, 0.2896], ["O", 0.8464, 0.8409, 0.21], ["O", 0.0071, 0.7519, 0.3971], ["O", 0.4808, 0.6526, 0.9082], ["Ti", 0.1781, 0.0353, 0.2127], ["O", 0.3116, 0.0639, 0.8477], ["Ti", 0.4284, 0.7426, 0.0534], ["O", 0.3911, 0.339, 0.2678], ["O", 0.6687, 0.7733, 0.3887], ["O", 0.673, 0.7587, 0.8337], ["O", 0.9143, 0.3845, 0.0321], ["O", 0.5245, 0.2963, 0.6463], ["Ti", 0.1735, 0.0463, 0.9116], ["Al", 0.6819, 0.9323, 0.3913], ["O", 0.2767, 0.7432, 0.0019], ["Ti", 0.9068, 0.7189, 0.0546], ["Ti", 0.7367, 0.8868, 0.8679], ["Ti", 0.967, 0.4774, 0.8846], ["O", 0.1788, 0.6081, 0.519], ["O", 0.3022, 0.9712, 0.2719], ["Ti", 0.2838, 0.6163, 0.6492], ["Ti", 0.6793, 0.1496, 0.918], ["O", 0.4547, 0.3721, 0.0715], ["Ti", 0.4542, 0.9582, 0.206], ["O", 0.3947, 0.7155, 0.6654], ["O", 0.2046, 0.3763, 0.114], ["Ti", 0.428, 0.373, 0.5539], ["Ti", 0.163, 0.6671, 0.9255], ["O", 0.2065, 0.6452, 0.781], ["O", 0.6169, 0.3106, 0.2785], ["O", 0.4788, 0.8765, 0.8228], ["Ti", 0.6437, 0.4449, 0.3564], ["Ti", 0.7168, 0.7448, 0.5409], ["O", 0.8496, 0.1352, 0.9367], ["O", 0.6084, 0.7055, 0.6334], ["Al", 0.6174, 0.3585, 0.7506], ["O", 0.6652, 0.9883, 0.9894], ["O", 0.9007, 0.2324, 0.3694], ["Ti", 0.5225, 0.5, 0.9848], ["Ti", 0.0116, 0.6672, 0.5243], ["O", 0.8964, 0.1137, 0.6808], ["Al", 0.105, 0.2974, 0.1955], ["Ti", 0.9877, 0.8283, 0.2621], ["Ti", 0.743, 0.9422, 0.119], ["O", 0.2567, 0.3629, 0.4601], ["O", 0.8873, 0.3426, 0.6089], ["O", 0.0428, 0.7536, 0.1382], ["O", 0.3535, 0.4764, 0.6452], ["Ti", 0.1602, 0.4839, 0.4054], ["O", 0.6056, 0.5708, 0.2772], ["O", 0.6251, 0.9175, 0.2318], ["Ti", 0.5922, 0.7259, 0.2409], ["O", 0.8586, 0.8883, 0.7557], ["O", 0.4725, 0.1166, 0.19], ["O", 0.6014, 0.7308, 0.0886], ["O", 0.8494, 0.6549, 0.5608], ["Al", 0.87, 0.2539, 0.7295], ["O", 0.4579, 0.0456, 0.6481], ["O", 0.1956, 0.1887, 0.2706], ["O", 0.6658, 0.4854, 0.0445], ["O", 0.6504, 0.2276, 0.0504], ["O", 0.5517, 0.0058, 0.4238], ["O", 0.7691, 0.4557, 0.4576], ["O", 0.7255, 0.2593, 0.7959], ["Ti", 0.3273, 0.4522, 0.164], ["O", 0.0046, 0.1969, 0.1456], ["O", 0.6859, 0.1284, 0.5712], ["O", 0.0987, 0.1769, 0.9301], ["O", 0.8066, 0.0748, 0.1575], ["O", 0.8713, 0.5858, 0.9652], ["O", 0.7043, 0.4697, 0.6948]]}, "structure_after_r2scan": {"lattice_angstrom": [[11.348, 0.405, -0.105], [0.405, 11.581, -0.583], [-0.105, -0.583, 11.794]], "sites_fractional": [["O", 0.8192, 0.4468, 0.2712], ["Ti", 0.5334, 0.1258, 0.5335], ["O", 0.3776, 0.5654, 0.0674], ["O", 0.9984, 0.7388, 0.9264], ["Ti", 0.5487, 0.2582, 0.1705], ["Ti", 0.3642, 0.1871, 0.3059], ["Ti", 0.5154, 0.7415, 0.7527], ["Ti", 0.9669, 0.2215, 0.9879], ["Ti", 0.9086, 0.0929, 0.2904], ["Ti", 0.8268, 0.4823, 0.1195], ["O", 0.1246, 0.5129, 0.9187], ["O", 0.7495, 0.9037, 0.5414], ["O", 0.0229, 0.7784, 0.6324], ["O", 0.5302, 0.4451, 0.8716], ["O", 0.6757, 0.0253, 0.778], ["O", 0.7873, 0.825, 0.9956], ["O", 0.929, 0.5484, 0.752], ["Ti", 0.9988, 0.8122, 0.7843], ["O", 0.789, 0.6477, 0.1645], ["O", 0.4406, 0.8844, 0.0718], ["O", 0.9419, 0.3257, 0.8604], ["O", 0.0853, 0.9295, 0.8278], ["O", 0.4783, 0.7915, 0.2615], ["Ti", 0.9153, 0.3953, 0.3823], ["O", 0.5175, 0.4492, 0.464], ["O", 0.5157, 0.1708, 0.8697], ["O", 0.0533, 0.98, 0.2686], ["O", 0.0012, 0.5047, 0.4808], ["O", 0.2032, 0.9994, 0.053], ["O", 0.0609, 0.4011, 0.3023], ["O", 0.8254, 0.0113, 0.3728], ["O", 0.4212, 0.219, 0.4534], ["Ti", 0.8179, 0.4873, 0.6351], ["Ti", 0.4683, 0.0448, 0.7864], ["Ti", 0.7742, 0.0289, 0.6562], ["O", 0.259, 0.5271, 0.2909], ["O", 0.8666, 0.8531, 0.1889], ["O", 0.985, 0.748, 0.3887], ["O", 0.4405, 0.6908, 0.8787], ["Ti", 0.168, 0.0578, 0.193], ["O", 0.318, 0.0345, 0.8299], ["Ti", 0.41, 0.7263, 0.0258], ["O", 0.3949, 0.3234, 0.2561], ["O", 0.6927, 0.7751, 0.3693], ["O", 0.6707, 0.7267, 0.8142], ["O", 0.9593, 0.3634, 0.0888], ["O", 0.5081, 0.3047, 0.6443], ["Ti", 0.1832, 0.0291, 0.9032], ["Al", 0.6964, 0.9338, 0.3813], ["O", 0.2476, 0.7493, 0.0213], ["Ti", 0.8889, 0.7172, 0.0654], ["Ti", 0.7061, 0.8722, 0.8568], ["Ti", 0.9758, 0.4814, 0.8745], ["O", 0.1726, 0.6256, 0.516], ["O", 0.3158, 0.0159, 0.2682], ["Ti", 0.2666, 0.6441, 0.652], ["Ti", 0.6753, 0.1555, 0.9134], ["O", 0.4773, 0.3769, 0.0885], ["Ti", 0.4644, 0.9374, 0.2147], ["O", 0.3701, 0.7482, 0.6639], ["O", 0.2083, 0.3714, 0.1052], ["Ti", 0.4129, 0.3864, 0.5467], ["Ti", 0.15, 0.6669, 0.93], ["O", 0.1708, 0.6864, 0.7813], ["O", 0.6397, 0.3042, 0.2918], ["O", 0.526, 0.8909, 0.8102], ["Ti", 0.6449, 0.4436, 0.3722], ["Ti", 0.7121, 0.7515, 0.5254], ["O", 0.8486, 0.1417, 0.9378], ["O", 0.5907, 0.7233, 0.6022], ["Al", 0.6011, 0.3691, 0.7533], ["O", 0.6621, 0.0003, 0.9822], ["O", 0.9196, 0.2364, 0.3654], ["Ti", 0.536, 0.4954, 0.0152], ["Ti", 0.9977, 0.6719, 0.516], ["O", 0.8972, 0.1092, 0.6957], ["Al", 0.0967, 0.3094, 0.178], ["Ti", 0.0015, 0.822, 0.2615], ["Ti", 0.743, 0.9563, 0.1082], ["O", 0.2582, 0.3843, 0.4727], ["O", 0.8809, 0.3437, 0.6379], ["O", 0.038, 0.7141, 0.1471], ["O", 0.3561, 0.5097, 0.6496], ["Ti", 0.17, 0.4861, 0.4053], ["O", 0.5956, 0.5658, 0.2885], ["O", 0.6435, 0.9244, 0.2197], ["Ti", 0.6169, 0.6975, 0.2308], ["O", 0.846, 0.8733, 0.7741], ["O", 0.487, 0.1196, 0.2069], ["O", 0.5682, 0.6598, 0.0764], ["O", 0.8368, 0.6524, 0.5613], ["Al", 0.86, 0.2545, 0.7452], ["O", 0.4562, 0.0571, 0.636], ["O", 0.2061, 0.2079, 0.2559], ["O", 0.6952, 0.4455, 0.0553], ["O", 0.6509, 0.2175, 0.0575], ["O", 0.5605, 0.0123, 0.417], ["O", 0.7707, 0.4461, 0.4735], ["O", 0.7124, 0.2673, 0.8019], ["Ti", 0.3261, 0.4482, 0.1612], ["O", 0.0376, 0.1671, 0.1376], ["O", 0.6869, 0.1347, 0.581], ["O", 0.1047, 0.1671, 0.9176], ["O", 0.8192, 0.0818, 0.1623], ["O", 0.8912, 0.5611, 0.9947], ["O", 0.682, 0.4768, 0.6989]]}, "run_times": ["r²SCAN and HSE06 on the channel's crystal in our DFT code (8 atoms): 8 s on 16 vCPUs (Intel Xeon).", "melt and quench of the insulator on the channel with PET-MAD, 10 runs (283 atoms): 729 to 1,799 s each on 16 vCPUs (AMD EPYC, Intel Xeon).", "r²SCAN relaxation of the stack in our DFT code, 10 runs (379 atoms): 219 to 431 s each on 16 vCPUs (AMD EPYC, Intel Xeon).", "melt, quench and vibrations of the glass with PET-MAD, on its energy's gradient, 6 runs (106 atoms): 1,972 to 2,192 s each on 4 vCPUs (Intel Xeon).", "r²SCAN relaxation of the glass in our DFT code, 6 runs (106 atoms): 150 to 600 s each on 16 vCPUs (AMD EPYC).", "levels of the glass in our DFT code, once with HSE06 and twice with dielectric-dependent PBE0, 6 runs (106 atoms): 259 to 404 s each on 16 vCPUs (AMD EPYC)."]}